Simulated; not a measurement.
{"formula": "ZnGeN2", "space_group": "I-42d", "property": "Bader charges", "method": {"name": "r²SCAN, with Bader's analysis of the density", "program": "our DFT code", "known_error": "In our tests on over 100 crystals, our DFT code's and VASP's mean charges of an element differed by 0.01 e in the median, and by about 0.3 e at most, in perchlorates, where our DFT code's match a calculation with all the electrons."}, "notes": ["A Bader charge is not an oxidation state: in a salt it's usually smaller, and in an alloy it also counts how the atoms share the space.", "Our own script averages the atoms' charges, and gives any maximum of the density on a bond between two like atoms of a non-metal or metalloid to those atoms.", "The remaining notes are on the crystal's structure and ground state.", "The gap in r²SCAN is typically 20 to 30% too narrow, by our tests."], "structure": {"cell": {"a": 4.552, "c": 8.742}, "sites": [["Zn", "4a", 0, 0, 0], ["Ge", "4b", 0, 0, 0.5], ["N", "8d", 0.2823, 0.25, 0.125]], "relaxed_in": "r²SCAN", "starting_structure": "a calculated one from the Alexandria database"}, "values": {"mean_charges_e": {"Zn": 1.12, "Ge": 2.08, "N": -1.6}, "mean_basin_volumes_Å3": {"Zn": 10.5, "Ge": 8.6, "N": 13.1}}, "ground_state": {"method": "r²SCAN", "program": "our DFT code", "energy_above_hull_meV_per_atom": 6, "magnetic_order": "none"}, "notes_on_the_results": {"notes": ["The remaining notes are on the crystal's structure and ground state.", "The crystal lies 6 meV per atom above another structure of this formula, a measured one (COD 1528213) in space group Pna2_1."]}, "run_times": {"this_property": ["Our DFT code, r²SCAN single point with Bader charges (8 atoms, 432 k-points): 13 s on 4 vCPUs (Intel Xeon)."]}}